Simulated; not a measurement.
{"formula": "Zn2Fe(PO4)2", "space_group": "P-1", "property": "infrared spectrum", "method": {"name": "r²SCAN+U (U = 2.5 eV on Fe), from the harmonic vibrations at Γ and the Born charges, with those charges from Berry phases, and with the electronic permittivity in HSE06", "program": "dft", "known_error": "In our tests of r²SCAN on 200 measured infrared and Raman lines of 41 crystals, half of the frequencies were within 1.6% and nine in ten within 7%, soft ones worst, but no intensity was compared with a measurement; none of those tests was on a magnet."}, "notes": ["In our tests HSE06's electronic permittivity was 5% below the measured one in MnO, and 7 to 25% below PBEsol+U's in four oxides.", "By symmetry, the optical modes are 18Ag, seen in Raman spectra alone; and 18Au, seen in infrared spectra alone.", "Only a few kinds of bond are examined in naming a mode's motion, so it may also stretch others.", "The lines are at their harmonic, transverse frequencies. Stability away from Γ wasn't calculated. Intensities are areas, averaged over directions and for a mole of the formula as it's written. A relative one has the largest as 100, and is null where symmetry forbids the line. Only the main shares of the kinetic energy are given.", "The remaining notes are on the crystal's structure and ground state.", "The crystal's structure is within 0.1 Å of space group P-3.", "In our tests on oxides, the gap in r²SCAN with a U missed measured ones by 0.5 eV on average, and was about as often too wide as too narrow.", "r²SCAN+U can choose the wrong magnetic order, or give one to a crystal that really has none.", "With a U, an order of the d orbitals can distort a crystal far more than it really does."], "caution": "Some of these results are doubtful; see the notes after them.", "values": {"infrared_active_lines": 18, "strongest_line_cm-1": 973, "its_intensity_km_per_mol": 1760, "total_intensity_km_per_mol": 8243, "highest_polar_longitudinal_frequency_cm-1": 1294, "lines": [{"frequency_cm-1": 82, "symmetry": "Ag", "relative_intensity": null, "raman_active": true, "kinetic_energy": "Zn 55%, O 32%"}, {"frequency_cm-1": 93, "symmetry": "Au", "relative_intensity": 4, "raman_active": false, "kinetic_energy": "O 88%", "motion": "turns PO₄ groups"}, {"frequency_cm-1": 96, "symmetry": "Ag", "relative_intensity": null, "raman_active": true, "kinetic_energy": "Zn 60%, O 28%"}, {"frequency_cm-1": 97, "symmetry": "Au", "relative_intensity": 4, "raman_active": false, "kinetic_energy": "O 87%", "motion": "turns PO₄ groups"}, {"frequency_cm-1": 142, "symmetry": "Ag", "relative_intensity": null, "raman_active": true, "kinetic_energy": "Zn 69%, O 18%"}, {"frequency_cm-1": 174, "symmetry": "Ag", "relative_intensity": null, "raman_active": true, "kinetic_energy": "O 89%", "motion": "turns PO₄ groups"}, {"frequency_cm-1": 181, "symmetry": "Ag", "relative_intensity": null, "raman_active": true, "kinetic_energy": "O 90%", "motion": "turns PO₄ groups"}, {"frequency_cm-1": 187, "symmetry": "Au", "relative_intensity": 4, "raman_active": false, "kinetic_energy": "Fe 78%, Zn 16%"}, {"frequency_cm-1": 191, "symmetry": "Au", "relative_intensity": 3, "raman_active": false, "kinetic_energy": "Fe 78%, Zn 18%"}, {"frequency_cm-1": 222, "symmetry": "Au", "relative_intensity": 9, "raman_active": false, "kinetic_energy": "Fe 79%, O 15%"}, {"frequency_cm-1": 237, "symmetry": "Au", "relative_intensity": 11, "raman_active": false, "kinetic_energy": "Zn 50%, O 43%"}, {"frequency_cm-1": 253, "symmetry": "Au", "relative_intensity": 21, "raman_active": false, "kinetic_energy": "O 56%, Zn 33%"}, {"frequency_cm-1": 256, "symmetry": "Au", "relative_intensity": 20, "raman_active": false, "kinetic_energy": "O 55%, Zn 32%"}, {"frequency_cm-1": 265, "symmetry": "Ag", "relative_intensity": null, "raman_active": true, "kinetic_energy": "O 54%, Zn 37%"}, {"frequency_cm-1": 277, "symmetry": "Ag", "relative_intensity": null, "raman_active": true, "kinetic_energy": "O 58%, Zn 31%"}, {"frequency_cm-1": 288, "symmetry": "Ag", "relative_intensity": null, "raman_active": true, "kinetic_energy": "O 64%, Zn 25%"}, {"frequency_cm-1": 388, "symmetry": "Au", "relative_intensity": 9, "raman_active": false, "kinetic_energy": "O 75%", "motion": "turns PO₄ groups"}, {"frequency_cm-1": 413, "symmetry": "Ag", "relative_intensity": null, "raman_active": true, "kinetic_energy": "O 81%, P 18%", "motion": "turns PO₄ groups"}, {"frequency_cm-1": 439, "symmetry": "Au", "relative_intensity": 2, "raman_active": false, "kinetic_energy": "O 82%", "motion": "bends PO₄ groups"}, {"frequency_cm-1": 445, "symmetry": "Au", "relative_intensity": 2, "raman_active": false, "kinetic_energy": "O 81%", "motion": "bends PO₄ groups"}, {"frequency_cm-1": 445, "symmetry": "Ag", "relative_intensity": null, "raman_active": true, "kinetic_energy": "O 89%", "motion": "bends PO₄ groups"}, {"frequency_cm-1": 452, "symmetry": "Ag", "relative_intensity": null, "raman_active": true, "kinetic_energy": "O 87%", "motion": "bends PO₄ groups"}, {"frequency_cm-1": 579, "symmetry": "Ag", "relative_intensity": null, "raman_active": true, "kinetic_energy": "O 78%, P 20%", "motion": "bends PO₄ groups"}, {"frequency_cm-1": 589, "symmetry": "Ag", "relative_intensity": null, "raman_active": true, "kinetic_energy": "O 80%, P 19%", "motion": "bends PO₄ groups"}, {"frequency_cm-1": 590, "symmetry": "Au", "relative_intensity": 21, "raman_active": false, "kinetic_energy": "O 73%, P 26%", "motion": "bends PO₄ groups"}, {"frequency_cm-1": 592, "symmetry": "Au", "relative_intensity": 24, "raman_active": false, "kinetic_energy": "O 78%, P 21%", "motion": "bends PO₄ groups"}, {"frequency_cm-1": 596, "symmetry": "Au", "relative_intensity": 22, "raman_active": false, "kinetic_energy": "O 76%, P 23%", "motion": "bends PO₄ groups"}, {"frequency_cm-1": 620, "symmetry": "Ag", "relative_intensity": null, "raman_active": true, "kinetic_energy": "O 79%, P 16%", "motion": "bends PO₄ groups"}, {"frequency_cm-1": 935, "symmetry": "Ag", "relative_intensity": null, "raman_active": true, "kinetic_energy": "O 57%, P 43%", "motion": "stretches P–O antisymmetrically"}, {"frequency_cm-1": 944, "symmetry": "Au", "relative_intensity": 16, "raman_active": false, "kinetic_energy": "O 91%", "motion": "stretches P–O"}, {"frequency_cm-1": 958, "symmetry": "Ag", "relative_intensity": null, "raman_active": true, "kinetic_energy": "O 92%", "motion": "stretches P–O"}, {"frequency_cm-1": 965, "symmetry": "Au", "relative_intensity": 99, "raman_active": false, "kinetic_energy": "O 60%, P 40%", "motion": "stretches P–O antisymmetrically"}, {"frequency_cm-1": 971, "symmetry": "Ag", "relative_intensity": null, "raman_active": true, "kinetic_energy": "O 59%, P 41%", "motion": "stretches P–O antisymmetrically"}, {"frequency_cm-1": 973, "symmetry": "Au", "relative_intensity": 100, "raman_active": false, "kinetic_energy": "O 59%, P 41%", "motion": "stretches P–O antisymmetrically"}, {"frequency_cm-1": 1204, "symmetry": "Au", "relative_intensity": 99, "raman_active": false, "kinetic_energy": "O 71%, P 29%", "motion": "stretches P–O antisymmetrically"}, {"frequency_cm-1": 1211, "symmetry": "Ag", "relative_intensity": null, "raman_active": true, "kinetic_energy": "O 66%, P 34%", "motion": "stretches P–O antisymmetrically"}]}, "structure": {"cell": {"a": 5.003, "b": 5.038, "c": 7.174, "alpha": 89.74, "beta": 89.59, "gamma": 60.46}, "sites": [["Zn", "2i", 0.3335, 0.3309, 0.7214], ["Fe", "1a", 0, 0, 0], ["P", "2i", 0.333, 0.3332, 0.2501], ["O", "2i", 0.0462, 0.3256, 0.1752], ["O", "2i", 0.327, 0.6257, 0.1753], ["O", "2i", 0.3335, 0.33, 0.459], ["O", "2i", 0.3732, 0.9501, 0.8259]], "relaxed_in": "r²SCAN+U (U = 2.5 eV on Fe)", "starting_structure": "a calculated one, made by putting other elements into a structure from the Materials Project or the Crystallography Open Database and relaxing it with the learned potential PET-OMat"}, "ground_state": {"method": "r²SCAN+U", "program": "dft", "energy_above_hull_meV_per_atom": 5, "magnetic_order": "ferromagnetic", "kind_of_order_is_decided_in_this_method": false}, "notes_on_the_results": {"notes": ["The second strongest line, at 1204 cm⁻¹, is 99% as strong as the strongest, so a small error could make them change places.", "The Born charges, as means over directions and each element's atoms, are 2.16 for Zn, 2.49 for Fe, 3.54 for P and −1.74 for O. A line's dipole needn't follow from the mean Born charges, since their principal values run from −2.85 to −1.02 for O.", "The remaining notes are on the crystal's structure and ground state.", "The crystal's relaxation began in space group P-3 with 13 atoms in the primitive cell, and didn't keep that symmetry.", "The magnetic order is undecided, since the lowest states are too close to rank with confidence.", "The gap depends on the order: in r²SCAN+U and on the same k-points, another state, with opposed spins and no net moment, has a gap that is 0.10 eV wider."]}, "run_times": {"this_property": ["r²SCAN+U finite-difference Γ-point phonons with their ground state (13 atoms, 75 k-points, spin-polarised): 15 min on 16 vCPUs (AMD EPYC).", "r²SCAN+U single point with Berry-phase polarisation, 40 runs (13 atoms, 100 k-points, spin-polarised): 13 to 24 s each on 16 vCPUs (AMD EPYC), summing to 13 min.", "HSE06 single point (13 atoms, 18 k-points, spin-polarised): 3.0 min on 16 vCPUs (AMD EPYC).", "HSE06 DFPT permittivity and Born charges with their ground state (13 atoms, 18 k-points, further k-points of its own for the field's response, spin-polarised): 4.1 min on 16 vCPUs (AMD EPYC).", "Together these used 9.4 vCPU-hours."]}}